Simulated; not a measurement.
{"formula": "GeSi3", "space_group": "P-4m2", "property": "point defect", "of": {"defect": "Si vacancy", "site": ["Si", "1c", 0.5, 0.5, 0.5]}, "method": {"name": "DD-RSH-CAM supercell at one k-point, with the atoms relaxed from where r²SCAN left them after a search in PBEsol, and corrected for its size, with r²SCAN's changes of energy in a larger supercell of 96 atoms", "program": "VASP 6.6.1, with our DFT code for the band gap and the permittivities, and pydefect 0.10.1 for the correction", "known_error": "This sort of defect wasn't checked systematically, but donors' levels deeper than 0.1 eV were 0.4 eV from measured ones on average, and anion vacancies' 0.2 eV; those tests had no larger supercell and no relaxation in the hybrid."}, "caution": "Some of these results are doubtful; see the notes after them.", "values": {"host_band_gap_eV": 0.89, "stable_charges": null, "transition_levels": [{"charges": "0/-1", "above_valence_band_eV": null, "below_conduction_band_eV": null}]}, "structure": {"cell": {"a": 3.885, "c": 5.493}, "sites": [["Ge", "1a", 0, 0, 0], ["Si", "1c", 0.5, 0.5, 0.5], ["Si", "2g", 0, 0.5, 0.2549]], "relaxed_in": "r²SCAN", "starting_structure": "an ordered model of a disordered alloy, made by putting other elements into a structure from the Materials Project or the Crystallography Open Database and relaxing it with the learned potential PET-OMat"}, "ground_state": {"method": "r²SCAN", "program": "our DFT code", "energy_above_hull_meV_per_atom": 8, "magnetic_order": "none"}, "notes_on_the_results": {"notes": ["Charges from +2 to −4 were calculated, in a supercell of 48 atoms whose images lie 10.3 Å apart. There, at one mean-value k-point, away from Γ, VASP relaxed 49 defect structures with PBEsol, and then, with r²SCAN, the best at each charge that the defect held. A relaxation stops, often at its first step in the second functional, once it is predicted to gain under 4 meV more in the first or 8 meV in the second, and that gain is counted. One that runs out of steps may have up to 50 meV left. The size correction (after Kumagai and Oba) uses a static permittivity of 12.3. Each of two sites of Si had its own search through the charges. The numbers here are for the site Si1, on which the defect costs least in r²SCAN, to within 0.1 eV, in mid-gap.", "VASP then relaxed the perfect cell and seven of the defect's structures in DD-RSH-CAM, on the same lattice. The perfect cell's atoms moved by up to 0.01 Å, which gained 0.01 eV, and the defect's structures were given the same moves beforehand. The valence-band top is the perfect cell's highest level, moved by r²SCAN's step from its k-point to the true top. The gap of 0.89 eV is DD-RSH-CAM's by our DFT code on r²SCAN's structure, plus the 0.01 eV by which relaxing widened it at the cell's k-point. DD-RSH-CAM's share of exact exchange falls from 100% at short range to 8% at long range, which is the inverse of the crystal's electronic permittivity, and is half way between at 0.4 Å.", "A charge of +1 isn't counted, since its last carriers may belong to the host, and stay near the defect only in so small a cell. But it may be a real state of the defect.", "At a charge of 0 the relaxation missed a lower structure, that of the next charge, so its levels aren't settled.", "With r²SCAN, VASP also relaxed the states that are stable or nearly so in a larger supercell, of 96 atoms whose images lie 13.5 Å apart, and corrected them likewise. That changed their energies by −0.04 eV at +2, +0.05 eV at +1, −0.11 eV at 0, +0.19 eV at −1 and +0.10 eV at −2. DD-RSH-CAM wasn't run in that cell, and its energies at those charges are given the same changes. A still larger cell might move a level by up to as much again, either way.", "As the Fermi level rises through the gap, the defect's charge seems to go from +1 to 0, then −1. (+1/0) isn't settled, and came out 0.11 eV above the valence-band top and 0.78 eV below the conduction-band bottom. (0/−1) isn't settled, and came out 0.49 eV above the valence-band top and 0.40 eV below the conduction-band bottom.", "Counting from the valence-band top, the study from r²SCAN's energies, in HSE06's gap of 0.9 eV, has (+2/0) at 0.01 eV; (0/−1) at 0.45 eV. That puts (+2/0) 0.92 eV and (0/−1) 0.48 eV below HSE06's conduction-band bottom. Not all of that study's levels are settled.", "At a charge of 0, its 4 nearest Si (at first 2.37 Å away) move about 0.3 Å inwards. At a charge of −1, with one unpaired electron and 55% of the atoms' spin on two Ge, one Si atom nearby moves 2.2 Å, into the empty site (so that the vacancy is then on that atom's site), and then has 3 Si at 2.35 to 2.41 Å. At a charge of +1, with one unpaired electron and 41% of the atoms' spin on one Si, its 4 nearest Si (at first 2.37 Å away) move by up to 0.2 Å inwards.", "The defect's own relaxation in DD-RSH-CAM gained 0.02 eV at +2, 0.02 eV at +1, 0.01 eV at 0, 0.01 eV at −1, 0.01 eV at −2, 0.01 eV at −3 and 0.01 eV at −4.", "The following capture's numbers are only for information, and aren't settled, since its level isn't. At a charge of −1 the defect can capture a hole from the valence-band top, which frees 0.49 eV. Its luminescence isn't settled, since with the atoms held the charge of 0 came out below its relaxed state, so these numbers are only for information. The relaxation is −0.32 eV within the cell, and −0.32 eV with the correction for its size, which would put the emission's peak at 0.81 eV.", "The levels on the other site are only for information, and are from r²SCAN's energies in the first supercell, counted from HSE06's valence-band top. On Si2 it costs 0.09 eV less in mid-gap, and has (0/−1) at 0.60 eV, though not all of that is settled. Another site is within 0.1 eV of the cheapest somewhere in the gap, and its acceptor level may differ from the reported site's by over 0.25 eV, so the real crystal may have both sites' levels.", "At a charge of −1 the vacancy has moved from the site that is named to a neighbouring one, which may be of another kind. Only the nearest neighbours are listed, so longer bonds may be left out. An element's sites are numbered in the order in which the structure lists them.", "The study in r²SCAN has these doubts, which the hybrid hasn't tested. A separate search, for the crystal's doping limits, found this defect lower in the first supercell, with a formation energy at the valence-band top of 3.44 eV at a charge of +1, though perhaps on another site. So a stable charge or a level may be missing or wrong here.", "The remaining notes are on the crystal's structure and ground state.", "At its size, the gap in r²SCAN is typically 20 to 40% too narrow, by our tests, and can be under half the real one."]}, "run_times": {"this_property": ["Our DFT code, r²SCAN DFPT permittivity and Born charges with their ground state (4 atoms, 256 k-points, 1,372-point k-mesh for the density and further k-points of its own for the field's response): 26 s on 4 vCPUs (AMD EPYC).", "Our DFT code, RPA@r²SCAN dielectric matrix at one q-point with its ground state (4 atoms, 4 k-points, 744 empty bands, 150 eV screening cutoff): 4 s on 4 vCPUs (AMD EPYC).", "Our DFT code, DD-RSH-CAM single point (4 atoms, 245 k-points): 15 s on 16 vCPUs (AMD EPYC).", "Our DFT code, DD-RSH-CAM's screened stand-in single point with band energies (4 atoms, 245 k-points, bands at 4 k-points): 34 s on 16 vCPUs (AMD EPYC).", "Our DFT code, r²SCAN single point (4 atoms, 108 k-points): 3 s on 4 vCPUs (AMD EPYC).", "Our DFT code, HSE06 single point with band energies (4 atoms, 245 k-points, bands at 4 k-points): 32 s on 16 vCPUs (AMD EPYC).", "Our DFT code, r²SCAN single point with band energies (4 atoms, 216 k-points, bands at 4 k-points): 5 s on 4 vCPUs (AMD EPYC).", "Our DFT code, r²SCAN DFPT Γ-point phonons, permittivity and Born charges with their ground state (4 atoms, 256 k-points, 1,372-point k-mesh for the density and further k-points of its own for the field's response): 28 s on 4 vCPUs (AMD EPYC).", "pydefect, finite-size charge corrections, 64 runs: 1 to 4 s each on 4 vCPUs (AMD EPYC), summing to 2.5 min.", "Its runs, timed or not, include those on the perfect crystal, and the semilocal search for the defect's structures."]}}